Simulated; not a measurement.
{"formula": "Na5CoO4", "space_group": "Pbca", "property": "orbital make-up of the electronic states", "method": {"name": "r²SCAN+U (U = 2.3 eV on Co), with Löwdin's projections of the states", "program": "our DFT code", "known_error": "In our tests on eleven compounds of Cr to Ni, VASP's U, which acts on other orbitals than our DFT code's, gave the d states 1 to 9 points more of the valence edge, in one made the lowest empty state another band's, and moved the d states' centre up by up to 0.4 eV and the anion's p down by up to 0.6 in the five where those were compared, while another choice of orbitals often changes a share by 10 to 60% of itself."}, "notes": ["Our DFT code projects the states on free atoms' orbitals, made orthogonal by Löwdin's method, and our own script averages over energy, so counts and shares are approximate.", "A shell's centre is the mean energy of the middle 80% of its filled states, over all its element's atoms, and its marks are the means around their 10% and 90% points. Its count includes its share of the bonds, so a formally empty shell has one too.", "What a shell has below the lowest energy that is counted, as in the 2s bands of N, O and F, is left out, so its count can be short.", "Energies are from the valence-band top, and states are counted down to −12 eV. A shell may have gaps between its marks, so its centre is a mean and needn't be a level. Weight in a distant band can pull a mark far out, and the centre too.", "The U lowers the filled states of the shell that it acts on and raises the empty ones, so these figures depend on its size.", "The shares of the highest filled and the lowest empty state are means over any states that are degenerate with them. Those within 0.3 eV can differ, since a flatter band nearby can outweigh that state.", "The rest of the states lies in shells that aren't named, such as most elements' outer s, or in no orbital, as between the atoms. Most metals' empty p shells aren't projected on, so their neighbours' counts and shares take in part of that weight.", "The remaining notes are on the crystal's structure and ground state.", "In our tests on oxides, the gap in r²SCAN with a U missed measured ones by 0.5 eV on average, and was about as often too wide as too narrow.", "r²SCAN+U can choose the wrong magnetic order, or give one to a crystal that really has none."], "caution": "The crystal's structure or ground state is in some doubt; see the notes after the results.", "values": {"filled_shells": {"Co 3d": {"electrons_per_atom": 6.9, "centre_eV": -4.4, "lower_mark_eV": -6.2, "upper_mark_eV": -0.7}, "O 2p": {"electrons_per_atom": 5.3, "centre_eV": -2.12, "lower_mark_eV": -3.8, "upper_mark_eV": -0.8}}, "shares_within_0.3_eV_of_the_valence_band_top_percent": {"O 2p": 53, "Co 3d": 43, "the rest": 4}, "shares_within_0.3_eV_of_the_conduction_band_bottom_percent": {"Co 3d": 77, "O 2p": 20, "the rest": 4}, "shares_of_the_highest_filled_state_percent": {"O 2p": 56, "Co 3d": 41, "the rest": 2}, "shares_of_the_lowest_empty_state_percent": {"Co 3d": 77, "O 2p": 18, "the rest": 5}}, "structure": {"cell": {"a": 5.924, "b": 17.776, "c": 10.278}, "sites": [["Na", "8c", 0.0799, 0.1402, 0.1998], ["Na", "8c", 0.0765, 0.065, 0.9374], ["Na", "8c", 0.0833, 0.5017, 0.1603], ["Na", "8c", 0.1046, 0.6714, 0.8267], ["Na", "8c", 0.1034, 0.7478, 0.5785], ["Co", "8c", 0.1738, 0.1229, 0.4597], ["O", "8c", 0.1404, 0.6206, 0.0432], ["O", "8c", 0.1892, 0.5469, 0.3651], ["O", "8c", 0.2347, 0.7115, 0.3707], ["O", "8c", 0.2431, 0.6244, 0.6373]], "relaxed_in": "r²SCAN+U (U = 2.3 eV on Co)", "starting_structure": "a measured one from the Crystallography Open Database"}, "ground_state": {"method": "r²SCAN+U", "program": "our DFT code", "energy_above_hull_meV_per_atom": 1, "magnetic_order": "antiferromagnetic"}, "notes_on_the_results": {"notes": ["The remaining notes are on the crystal's structure and ground state.", "The electrons with a U may settle in several states, and this is the lowest that a search found in this cell."]}, "run_times": {"this_property": ["Our DFT code, r²SCAN+U single point with density of states (80 atoms, 45 k-points, 240-point k-mesh for the density of states, spin-polarised): 38 min on 16 vCPUs (Intel Xeon)."]}}